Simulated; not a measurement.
{"formula": "Pd6CuGa5", "space_group": "P2/m", "property": "electric field gradients and quadrupole couplings", "method": {"name": "r²SCAN", "program": "our DFT code", "known_error": "In our tests on 74 crystals, 83 quadrupole couplings of various elements lay typically 10% from the measured ones, and within 25% four times in five, though small ones can be far off."}, "notes": ["The gradients are for atoms at rest. Vzz is the tensor's principal value of largest size. A coupling is the size of eQVzz/h, for the isotope's tabulated quadrupole moment Q (Stone, IAEA, INDC(NDS)-0833, 2021). A site's number counts its element's sites in the structure's order."], "caution": "Some of these results are doubtful; see the notes after them.", "structure": {"cell": {"a": 4.294, "b": 6.146, "c": 6.809, "beta": 107.99}, "sites": [["Pd", "2i", 0, 0.2617, 0], ["Pd", "4o", 0.3286, 0.248, 0.6595], ["Cu", "1d", 0.5, 0, 0], ["Ga", "1e", 0.5, 0.5, 0], ["Ga", "2m", 0.1587, 0, 0.3145], ["Ga", "2n", 0.1688, 0.5, 0.3354]], "relaxed_in": "r²SCAN", "starting_structure": "a calculated one from the Alexandria database"}, "values": {"sites": {"Pd1": {"Vzz_1e21_V_per_m2": 2.26, "asymmetry": 0.25, "isotope": "105Pd", "quadrupole_coupling_size_MHz": 36.0, "highest_NQR_line_MHz": 10.7}, "Pd2": {"Vzz_1e21_V_per_m2": -1.86, "asymmetry": 0.47, "isotope": "105Pd", "quadrupole_coupling_size_MHz": 29.7, "highest_NQR_line_MHz": 8.57}, "Cu": {"Vzz_1e21_V_per_m2": 0.63, "asymmetry": 0.85, "Vzz_axis": "at 37° to its shortest bond (to Pd)", "isotope": "63Cu", "quadrupole_coupling_size_MHz": 3.34, "highest_NQR_line_MHz": 1.86}, "Ga1": {"Vzz_1e21_V_per_m2": 3.47, "asymmetry": 0.28, "isotope": "69Ga", "quadrupole_coupling_size_MHz": 14.4, "highest_NQR_line_MHz": 7.27}, "Ga2": {"Vzz_1e21_V_per_m2": -1.21, "asymmetry": 0.21, "isotope": "69Ga", "quadrupole_coupling_size_MHz": 5.0, "highest_NQR_line_MHz": 2.52}, "Ga3": {"Vzz_1e21_V_per_m2": -0.85, "asymmetry": 0.97, "isotope": "69Ga", "quadrupole_coupling_size_MHz": 3.52, "highest_NQR_line_MHz": 2.02}}}, "ground_state": {"method": "r²SCAN", "program": "our DFT code", "energy_above_hull_meV_per_atom": 68, "magnetic_order": "none"}, "notes_on_the_results": {"notes": ["At Cu, a coarser mesh of k-points changes the gradient by 15%.", "By Löwdin's projections, Cu's d orbitals hold 9.79 electrons, and dxy + dx²−y² − (dxz + dyz)/2 − dz² is 0.00, with z along the axis of Vzz. These counts move charge from anions to cations, so they compare only between sites with like neighbours, and to about 0.03 electron. A positive imbalance makes Vzz more positive, but uneven p orbitals, which aren't counted, often outweigh it.", "The gradient at Pd1 and Pd2 is what is left of large parts that cancel. In our repeats of gradients over 0.3 × 10²¹ V/m² that passed our other checks, our DFT code's and VASP's sizes differed by over a quarter at 3 of 36 sites of Pd and 12 of 55 of Pt.", "At Pd1, Pd2, Ga1, Ga2 and Ga3, a coarser mesh of k-points may change the gradient by up to a quarter, or by 0.04 × 10²¹ V/m² where it is small.", "Where the asymmetry is near 1, Vzz's sign and axis say little.", "The remaining notes are on the crystal's structure and ground state.", "The crystal's structure is within 0.1 Å of space group Cmmm."]}, "run_times": {"this_property": ["Our DFT code, r²SCAN single point with electric field gradients, 2 runs (12 atoms): 16 s (540 k-points) and 17 s (1,050 k-points) on 16 vCPUs (AMD EPYC).", "Our DFT code, r²SCAN single point (12 atoms, 540 k-points): 21 s on 16 vCPUs (AMD EPYC).", "Together these used 14 vCPU-minutes."]}}